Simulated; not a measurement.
{"formula": "SrEuMnSe3", "space_group": "Cmcm", "property": "electric field gradients and quadrupole couplings", "method": {"name": "r²SCAN+rVV10", "program": "dft", "known_error": "In our tests on 74 crystals, none a known magnet or with a U, 83 quadrupole couplings lay typically 10% from the measured ones, but small ones can be far off, and in four salts with nearly degenerate d orbitals Fe's Mössbauer splittings were mostly 1.6 to 3 times too large."}, "notes": ["The gradients are for atoms at rest. Vzz is the tensor's principal value of largest size. A coupling is the size of eQVzz/h, for the isotope's tabulated quadrupole moment Q (Stone, IAEA, INDC(NDS)-0833, 2021). A site's number counts its element's sites in the structure's order.", "Spin–orbit coupling is left out, which can move the gradients at and beside Eu. In our tests it moved some heavy elements' by next to nothing, and Bi's in Bi₂Se₃ by over half.", "We haven't compared a gradient at Eu with measurement, so the known error doesn't cover it.", "The gradients are those of the magnetic state, whose order, uneven filling of the orbitals or slight distortion can give a site a gradient or an asymmetry that the structure's symmetry forbids. Where it makes a site's atoms differ, the largest is given. An NQR line leaves out the hyperfine field of that order, which would split it.", "The remaining notes are on the crystal's structure and ground state.", "r²SCAN can make the volume of a compound of divalent Eu 5% too small.", "r²SCAN puts europium's filled 4f states too high, so the real gap may be much wider than r²SCAN's.", "r²SCAN+rVV10 can choose the wrong magnetic order, or give one to a crystal that really has none."], "caution": "Some of these results are doubtful; see the notes after them.", "values": {"sites": {"Sr": {"Vzz_1e21_V_per_m2": -3.5, "asymmetry": 0.15, "isotope": "87Sr", "quadrupole_coupling_size_MHz": 25.8, "highest_NQR_line_MHz": 4.29}, "Eu": {"Vzz_1e21_V_per_m2": 5.53, "asymmetry": 0.35, "isotope": "151Eu", "quadrupole_coupling_size_MHz": 121, "highest_NQR_line_MHz": 35.4}, "Mn": {"Vzz_1e21_V_per_m2": -2.41, "asymmetry": 0.84, "Vzz_axis": "along c", "isotope": "55Mn", "quadrupole_coupling_size_MHz": 19.2, "highest_NQR_line_MHz": 5.22}, "Se1": {"Vzz_1e21_V_per_m2": 8.31, "asymmetry": 0.89}, "Se2": {"Vzz_1e21_V_per_m2": 6.96, "asymmetry": 0.18}}}, "structure": {"cell": {"a": 4.205, "b": 13.639, "c": 11.358}, "sites": [["Sr", "4c", 0, 0.2469, 0.25], ["Eu", "4a", 0, 0, 0], ["Mn", "4c", 0, 0.5281, 0.25], ["Se", "4c", 0, 0.9205, 0.25], ["Se", "8f", 0, 0.3566, 0.5804]], "relaxed_in": "r²SCAN+rVV10", "starting_structure": "a calculated one from the Open Quantum Materials Database"}, "ground_state": {"method": "r²SCAN+rVV10", "program": "dft", "energy_above_hull_meV_per_atom": 67, "magnetic_order": "antiferromagnetic"}, "notes_on_the_results": {"notes": ["Where the asymmetry is near 1, Vzz's sign and axis say little."]}, "run_times": {"this_property": ["r²SCAN+rVV10 single point with electric field gradients, with its SCF unconverged (24 atoms, 144 k-points, spin-polarised): 58 min on 16 vCPUs (Intel Xeon).", "r²SCAN+rVV10 single point with electric field gradients (24 atoms, 144 k-points, spin-polarised): 11 min on 16 vCPUs (Intel Xeon).", "r²SCAN+rVV10 single point, with its SCF unconverged (24 atoms, 144 k-points, spin-polarised): 42 min on 16 vCPUs (Intel Xeon).", "r²SCAN+rVV10 single point (24 atoms, 144 k-points, spin-polarised): 2.6 h on 32 vCPUs (Intel Xeon).", "Together these used 113 vCPU-hours."]}}